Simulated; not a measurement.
{"material": "amorphous Sn₆₀In₂₆Ga₁₄ oxide", "nominal_atomic_percent": {"Ga": 5.0, "In": 9.29, "O": 64.29, "Sn": 21.43}, "how_its_cells_were_made": "The learned potential PET-MAD-S 1.6 cooled 6 melts of about 98 atoms (starting temperature 3400 to 3700 K) at 76 to 81 K/ps, with its pressure corrected to DFT's, to 45% of their starting temperature, and then to 300 K in a few ps. VASP, in r²SCAN+rVV10 without spin, then relaxed each glass's atoms and volume at 0 K. Springs kept the hot anions from pairing. So fast a quench leaves more disorder than a real glass has, and the composition may really crystallise or unmix.", "cell": "Number 1 of 6. One cell's values scatter about the glass's.", "atoms_in_the_cell": {"Ga": 5, "In": 9, "O": 63, "Sn": 21}, "structure": {"method": "A learned potential's quench, last relaxed in r²SCAN+rVV10 by our DFT code.", "cubic_cell_side_angstrom": 10.733, "positions_angstrom": {"Ga": [[2.8, 9.14, 3.31], [10.44, 6.19, 5.62], [4.86, 10.65, 10.37], [8.42, 5.01, 3.97], [8.74, 1.77, 4.19]], "In": [[6.4, 2.53, 10.15], [5.9, 10.14, 4.16], [1.78, 6.18, 1.99], [2.63, 9.36, 6.49], [3.51, 2.88, 7.57], [5.65, 3.15, 5.4], [5.12, 4.54, 2.5], [3.17, 6.22, 5.41], [1.89, 3.76, 4.2]], "O": [[10.1, 8.29, 10.03], [1.3, 5.35, 5.53], [3.6, 3.93, 5.76], [3.14, 7.91, 1.99], [2.51, 6.25, 10.7], [6.53, 4.02, 0.86], [7.38, 0.79, 3.41], [7.84, 7.73, 0.76], [3.28, 0.82, 0.12], [4.59, 9.69, 5.89], [6.56, 4.57, 7.21], [7.98, 8.52, 4.17], [0.38, 2.43, 5.05], [1.86, 1.66, 8.06], [10.49, 7.98, 6.09], [4.98, 6.74, 6.19], [7.54, 6.29, 2.77], [0.79, 4.34, 2.39], [0.27, 0.36, 10.52], [6.3, 8.64, 8.4], [5.36, 6.19, 1.08], [4.78, 3.4, 9.18], [7.55, 6.42, 9.32], [3.69, 9.95, 8.55], [9.82, 6.33, 3.84], [8.08, 2.87, 8.98], [7.74, 2.49, 5.63], [10.48, 6.08, 8.15], [9.02, 8.93, 7.89], [5.17, 7.97, 3.75], [5.03, 2.64, 3.39], [6.33, 4.92, 4.34], [8.14, 10.43, 10.3], [4.77, 8.82, 10.66], [3.73, 3.6, 1.13], [9.78, 0.19, 5.13], [4.06, 10.52, 3.05], [9.3, 5.08, 0.7], [10.07, 1.53, 2.67], [0.21, 7.55, 1.82], [4.58, 6.32, 9.05], [2.33, 4.28, 8.8], [6.43, 9.49, 2.09], [10.71, 3.01, 10.36], [2.21, 7.61, 7.85], [2.42, 8.14, 4.8], [4.98, 1.63, 6.71], [1.31, 10.0, 2.56], [7.56, 7.26, 6.36], [3.24, 5.36, 3.4], [9.34, 9.66, 1.97], [8.46, 1.95, 0.7], [1.93, 9.07, 10.37], [5.94, 0.67, 9.11], [1.76, 0.26, 5.47], [10.34, 3.32, 7.51], [9.51, 0.84, 7.83], [7.1, 10.34, 6.01], [9.01, 4.99, 5.76], [5.72, 1.08, 0.94], [0.97, 9.96, 7.82], [8.63, 3.44, 3.17], [2.26, 2.0, 3.04]], "Sn": [[9.02, 7.72, 2.57], [9.92, 3.37, 1.58], [3.94, 1.62, 2.02], [1.98, 0.16, 9.41], [0.38, 4.41, 8.96], [7.45, 5.74, 0.54], [0.34, 1.2, 6.7], [8.74, 9.19, 5.93], [6.22, 6.53, 7.79], [9.39, 1.39, 9.7], [3.76, 4.75, 10.19], [3.32, 7.86, 9.54], [0.81, 0.79, 3.76], [8.03, 8.52, 9.59], [0.29, 9.31, 0.85], [8.36, 3.65, 7.13], [6.48, 6.93, 4.74], [5.63, 10.47, 7.38], [0.16, 8.07, 8.16], [7.73, 0.2, 1.54], [5.14, 8.04, 1.74]]}}, "density": {"method": "The volume that VASP's r²SCAN+rVV10 gave after the learned potential's quench.", "known_error": "It was 4% from the measured density (root mean square) in 45 oxide glasses and dense films.", "g_per_cm3": 6.56}, "thermal_conductivity": {"method": "Calculated by the harmonic theory of Allen and Feldman, in r²SCAN+rVV10 without spin, by our plane-wave PAW DFT code. That relaxed the cell's atoms again at its volume, to 0.003 eV/Å, and found its force constants by perturbation theory, at 500 eV and Γ. They were interpolated to 4×4×4 wavevectors, with the long-ranged forces of the Born charges. A mode's diffusivity sums its couplings to the others by the heat flux, and we gave that sum's delta function a Gaussian's standard deviation of 1.1 meV, which is four spacings of the lower half of the modes. The modes have Bose–Einstein statistics, and the structure is frozen at every temperature. Anharmonicity, the long free paths of sound waves, any electrons' heat and a film's interfaces are left out.", "known_error": "It usually reads low, and it failed its check on films. For about 55 bulk oxide glasses at room temperature, it gave a median 0.8 of the measured value, and 0.65 to 1.1 for eight in ten. About a quarter of those were measured as diffusivities, which we multiplied by our own heat capacities. For 19 oxide and nitride films the median was 0.8 too, but that range was 0.5 to 1.6, and it predicted the changes between one laboratory's films no better than assuming none. In–Zn and In–Ga–Zn oxides read 0.45 to 0.75, and no oxide of Hf or Zr could be checked. Other temperatures are nearly unchecked, and the cold values can be much lower still, as Si₃N₄'s was at 100 K.", "at_300_k_w_per_m_k": 0.815, "along_x_y_and_z_at_300_k_w_per_m_k": [0.748, 0.812, 0.883], "by_temperature_w_per_m_k": {"100 K": 0.449, "150 K": 0.596, "200 K": 0.696, "250 K": 0.766, "300 K": 0.815, "400 K": 0.874, "500 K": 0.907, "600 K": 0.927}}, "dielectric_response": {"method": "Perturbation theory in r²SCAN+rVV10 by our DFT code, on a shifted 2×2×2 mesh, with the ions' part from the harmonic modes at Γ. One soft mode can dominate that part in a cell.", "known_error": "These weren't themselves checked against measurements. In 356 oxide cells both constants were a median 2% above those of a method in VASP, whose static constant erred by about 25% against measured oxides. That one was 1.6 to 1.8 times too high for five of nine films with much La or Zr, and only 0.4 to 0.6 of the four highest measured constants, those of Nb₂O₅, SrTa₂O₆, LaLuO₃ and a bismuth borate.", "electronic_dielectric_constant": 4.33, "static_dielectric_constant": 15.9, "mean_born_charges_e": {"Ga": 3.03, "In": 3.37, "O": -2.1, "Sn": 4.12}}, "run_times": ["r²SCAN+rVV10 relaxation, perturbation theory with a field and Allen–Feldman sums in our DFT code (98 atoms): 700 s on 16 vCPUs (AMD EPYC)."]}